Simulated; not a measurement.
{"formula": "Y(OH)2F", "space_group": "P2_1/m", "property": "a calculation that gave no result", "of": {"calculation": "Bader's analysis"}, "method": {"name": "Bader's analysis, for the crystal as relaxed in r²SCAN", "program": "dft"}, "notes": ["The remaining notes are on the crystal's structure and ground state.", "The gap in r²SCAN is typically 20 to 30% too narrow, by our tests."], "structure": {"cell": {"a": 6.06, "b": 3.553, "c": 6.083, "beta": 118.7}, "sites": [["Y", "2e", 0.1734, 0.25, 0.3321], ["O", "2e", 0.1064, 0.25, 0.9115], ["O", "2e", 0.5798, 0.25, 0.6887], ["H", "2e", 0.2445, 0.25, 0.8757], ["H", "2e", 0.6082, 0.25, 0.8582], ["F", "2e", 0.8215, 0.25, 0.4024]], "relaxed_in": "r²SCAN", "starting_structure": "a calculated one, made by putting other elements into a structure from the Materials Project or the Crystallography Open Database and relaxing it with the learned potential PET-OMat"}, "ground_state": {"method": "r²SCAN", "program": "dft", "energy_above_hull_meV_per_atom": 0, "magnetic_order": "none"}, "notes_on_the_results": {"notes": ["The DFT code has no result, since this run didn't finish."]}, "run_times": {"this_calculation": ["r²SCAN single point with Bader charges, stopped by an error, 3 runs (12 atoms, 324 k-points): 53 to 92 s each on 16 vCPUs, summing to 3.5 min."]}}